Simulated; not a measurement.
{"formula": "Na2TeO4", "space_group": "Pbcn", "property": "lattice thermal conductivity", "of": {"temperature_K": 300}, "method": {"name": "the phonons' Boltzmann equation with three-phonon, four-phonon and isotope scattering, and wave-like tunnelling between branches, on forces from r²SCAN", "program": "The DFT code, phono3py 4.13 and FourPhonon 1.3, with our own scripts for the force constants", "known_error": "In our test of r²SCAN near 300 K on 7 crystals with such strongly damped phonons, it was typically a factor of 1.4 from the measured value, and mostly too low."}, "notes": ["The conductivity is a mean over directions, for the perfect lattice as it is at 0 K, whether or not that survives to this temperature.", "The force constants were fitted to the forces in 50 randomly displaced supercells, with Born charges found by perturbation theory with r²SCAN.", "The strongest bonds set the cubic forces' share, which says little of a loosely held atom.", "The carriers' medians are weighted by the heat that each mode carries, and that of the free path needn't be the product of the other two. These medians follow whichever modes still carry the heat, so more scattering can raise them.", "The carriers' speed along a direction is only its part that way, and the figures that name no direction are of the mean.", "Branches are counted from the lowest at each wavevector.", "The phonons' mesh has 189 wavevectors, and a listed mode's share of the heat is that of all its equivalent wavevectors together. The modes nearest Γ also stand for the longer waves that the mesh misses, so their shares, and those of the lowest frequencies, depend on the mesh. The four-phonon rates are sampled at random, so the lifetime and share of a mode that is scattered mostly that way can be far off.", "Tunnelling between branches is in the conductivity, and is left out of the shares of the heat and of the medians.", "An element's sites are numbered in the order in which the structure lists them.", "Wavevectors q are in the reciprocal axes of the conventional cell.", "The values leave out spin–orbit coupling.", "The remaining notes are on the crystal's structure and ground state.", "The gap in r²SCAN is typically 20 to 30% too narrow, by our tests."], "caution": "Some of these results are doubtful; see the notes after them.", "structure": {"cell": {"a": 5.736, "b": 12.151, "c": 5.214}, "sites": [["Na", "4c", 0, 0.1415, 0.25], ["Na", "4c", 0, 0.7247, 0.25], ["Te", "4c", 0, 0.4282, 0.25], ["O", "8d", 0.1791, 0.4494, 0.5716], ["O", "8d", 0.2024, 0.3256, 0.1119]], "relaxed_in": "r²SCAN", "starting_structure": "a measured one from the Crystallography Open Database"}, "values": {"conductivity_W_per_m_K": 1.4, "conductivity_by_axis_W_per_m_K": {"a": 1.1, "b": 0.9, "c": 2.2}, "isotopically_pure_conductivity_W_per_m_K": 1.4, "conductivity_in_100_nm_grains_W_per_m_K": 1.3, "conductivity_by_axis_within_one_100_nm_grain_W_per_m_K": {"a": 1.0, "b": 0.83, "c": 2.1}, "frequency_below_which_heat_is_carried_in_100_nm_grains_cm-1": {"50%": 83, "90%": 416}, "percent_of_heat_by_the_lowest_three_branches_in_100_nm_grains": 41, "lattice_thermal_diffusivity_mm2_per_s": 0.57, "isochoric_heat_capacity_MJ_per_m3_K": 2.47, "heat_carriers": {"median_free_path_nm": 2.9, "median_speed_km_per_s": 2.3, "median_lifetime_ps": 1.2, "percent_of_heat_capacity_that_carries_half_the_heat": 2.3}, "heat_carriers_along_the_best_direction": {"median_speed_km_per_s": 1.9, "median_lifetime_ps": 1.0, "percent_of_heat_capacity_that_carries_half_the_heat": 2.8}, "heat_carriers_along_the_worst_direction": {"median_speed_km_per_s": 1.9, "median_lifetime_ps": 2.4, "percent_of_heat_capacity_that_carries_half_the_heat": 0.29}, "frequency_below_which_heat_is_carried_cm-1": {"50%": 71, "90%": 406}, "percent_of_heat_by_frequency_cm-1": {"0 to 100": 61, "100 to 200": 7, "200 to 300": 14, "300 to 400": 7, "400 to 500": 5, "500 to 600": 4, "over 600": 2}, "percent_of_heat_by_branch": {"1": 12, "2": 19, "3": 14, "4": 7, "5": 3, "6": 2, "7 to 84": 44}, "modes_that_carry_the_most_heat": [{"branch": 3, "at": "q = (0, 0, 1/9)", "equivalent_wavevectors": 2, "frequency_cm-1": 47, "speed_km_per_s": 6.4, "lifetime_ps": 5.6, "percent_of_heat": 3.9}, {"branch": 2, "at": "q = (1/7, 0, 0)", "equivalent_wavevectors": 2, "frequency_cm-1": 23, "speed_km_per_s": 2.7, "lifetime_ps": 22, "percent_of_heat": 3.5}, {"branch": 2, "at": "q = (1/7, 0, 1/9)", "equivalent_wavevectors": 4, "frequency_cm-1": 38, "speed_km_per_s": 3.3, "lifetime_ps": 8.9, "percent_of_heat": 3.4}, {"branch": 4, "at": "q = (0, 1/3, 0)", "equivalent_wavevectors": 2, "frequency_cm-1": 47, "speed_km_per_s": 4.9, "lifetime_ps": 5.2, "percent_of_heat": 3.2}, {"branch": 2, "at": "q = (1/7, 1/3, 1/9)", "equivalent_wavevectors": 8, "frequency_cm-1": 47, "speed_km_per_s": 3.0, "lifetime_ps": 4.4, "percent_of_heat": 2.6}, {"branch": 2, "at": "q = (0, 1/3, 1/9)", "equivalent_wavevectors": 4, "frequency_cm-1": 36, "speed_km_per_s": 2.8, "lifetime_ps": 8.4, "percent_of_heat": 2.5}, {"branch": 3, "at": "q = (1/7, 0, 0)", "equivalent_wavevectors": 2, "frequency_cm-1": 39, "speed_km_per_s": 4.2, "lifetime_ps": 6.0, "percent_of_heat": 2.3}, {"branch": 3, "at": "q = (1/7, 0, 1/9)", "equivalent_wavevectors": 4, "frequency_cm-1": 52, "speed_km_per_s": 5.2, "lifetime_ps": 2.3, "percent_of_heat": 2.2}], "heat_capacity_weighted_anharmonic_linewidth_percent_of_frequency": 4.8, "that_linewidth_without_four_phonon_scattering_percent": 2.9, "cubic_forces_at_classical_thermal_displacements_percent_of_harmonic": 16, "four_phonon_percent_of_heat_carrying_phonons_scattering": 20, "tunnelling_percent_of_conductivity": 26}, "ground_state": {"method": "r²SCAN", "program": "dft", "energy_above_hull_meV_per_atom": 0, "magnetic_order": "none"}, "notes_on_the_results": {"notes": ["The conductivity would be 28% higher without four-phonon scattering, and 1% lower in the relaxation-time approximation.", "Our own correction for the longest sound waves, which phono3py's mesh samples poorly, gives 9% of the conductivity.", "The grains' walls are taken to scatter every phonon. The conductivity in grains includes 0.37 W/(m K) of tunnelling, which was calculated again with the walls' scattering added to the modes' widths. The values by axis within one grain include tunnelling.", "Tunnelling isn't calculated again for the mean values without four-phonon scattering and with one isotope of each element, but is held at 0.37 W/(m K).", "By the fitted force constants, the lowest optical mode at Γ is 42 cm⁻¹, with 51% of its kinetic energy on O (39% on O2 and 11% on O1), 26% on Te and 23% on Na (13% on Na2 and 11% on Na1); and the lowest mode of the waves that double the cell, at q = (0, 1/2, 0), is 32 cm⁻¹, moving the atoms mostly along a, with 48% of its kinetic energy on Te, 27% on O (16% on O2 and 11% on O1) and 25% on Na (13% on Na1 and 12% on Na2). Under 40 cm⁻¹ the fit can be off by tens of cm⁻¹, and can hide a weak instability. A mode can be low because its atoms are heavy, so these shares needn't show which atom is held most loosely.", "At 300 K its phonons are strongly damped. Heat then also shifts their frequencies, which is left out, and can change the value by a third or more.", "A separate calculation of its harmonic spectrum, by frozen waves, found no imaginary mode at its own wavevectors."]}, "run_times": {"this_property": ["Drawing of randomly displaced supercells: 3 s on 4 vCPUs (AMD EPYC).", "r²SCAN single point, 48 runs: from 7 s (84 atoms, 3 k-points) to 36 s (140 atoms, 6 k-points) on 16 vCPUs (AMD EPYC), summing to 11 min.", "r²SCAN single point, 6 runs (84 atoms, 2 k-points): 13 to 18 s each on 4 vCPUs (AMD EPYC), summing to 97 s.", "r²SCAN DFPT permittivity and Born charges with their ground state (28 atoms, 48 k-points, further k-points of its own for the field's response): 4 s on one H100 GPU.", "phono3py and FourPhonon, phonon Boltzmann transport with three-phonon scattering and randomly sampled four-phonon processes, after a fit of force constants to given forces (28 atoms, 189 three-phonon q-points): 5.8 min on 16 vCPUs (AMD EPYC).", "Together these used 4.7 vCPU-hours and 4 s of an H100."]}}